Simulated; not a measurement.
{"formula": "LaAlO3", "space_group": "R-3c", "property": "dielectric response", "method": {"name": "r²SCAN perturbation theory, at 0 K", "program": "dft", "known_error": "In our tests against measurements, in r²SCAN, electronic permittivities of main-group and closed-shell compounds were typically 4% too high (65 crystals), and static ones from 20 to 40 were 16% off (20, mostly measured at room temperature)."}, "notes": ["The indices and the reflectance, at normal incidence, hold well below the gap and above the vibrations, and the polarisability is by Clausius and Mossotti's relation. A single permittivity is a mean over directions, and the single index and the reflectance follow from the mean electronic permittivity. The principal indices are listed lowest first, and the birefringence is their spread.", "Tensors have x along a and y in the plane of a and b, and a Born tensor is that of the atom at its site's listed position, with a row for each direction of the field.", "The listed frequencies are harmonic, at Γ and transverse, with each degenerate set given once. Stability away from Γ wasn't calculated.", "The remaining notes are on the crystal's structure and ground state.", "The gap in r²SCAN is typically 20 to 30% too narrow, by our tests."], "values": {"static_permittivity": 26.9, "electronic_permittivity": 4.4, "ionic_permittivity": 22.5, "refractive_index": 2.1, "principal_refractive_indices": [2.089, 2.101, 2.101], "birefringence": 0.012, "reflectance_below_the_gap": 0.126, "electronic_polarisability_Å3_per_formula_unit": 6.91, "static_permittivity_tensor": [[25.9, 0, 0], [0, 25.9, 0], [0, 0, 28.9]], "electronic_permittivity_tensor": [[4.42, 0, 0], [0, 4.42, 0], [0, 0, 4.36]], "born_charges_e": [{"site": "La", "mean": 4.41, "tensor": [[4.45, 0, 0], [0, 4.45, 0], [0, 0, 4.33]]}, {"site": "Al", "mean": 2.95, "tensor": [[2.96, 0.16, 0], [-0.16, 2.96, 0], [0, 0, 2.93]]}, {"site": "O", "mean": -2.45, "tensor": [[-2.5, 0, 0], [0, -2.44, 0], [0, 0.01, -2.42]]}], "infrared_active_frequencies_cm-1": [164, 179, 306, 423, 425, 491, 638, 649], "permittivity_that_each_adds": [6.7, 11.2, 0.01, 1.36, 2.95, 0.01, 0.11, 0.18], "other_optical_frequencies_cm-1": [33, 140, 150, 152, 345, 464, 468, 481, 494, 767], "highest_polar_longitudinal_frequency_cm-1": 729}, "measured": ["The measured static permittivity is 24, at room temperature, from the impedance's dependence on length, on a single crystal (Cohn et al., arXiv:cond-mat/0411085, 2004).", "The measured refractive index is 2, for light of 1,240 nm, by spectroscopic ellipsometry, on a single crystal (Nepomniashchaia et al., Optical Materials Express, 2022).", "A static permittivity can change greatly with temperature where a phonon is soft.", "An index that is measured with visible or near-infrared light lies above its long-wavelength limit, and the more so the nearer the light is to the gap.", "Measured: electronic permittivity 4.51 (perovskite, single crystal, FTIR reflectivity with factorized TO-LO fit).", "Measured: refractive index 2 (single crystal, at 611 nm).", "Measured: static permittivity 23.4 (single crystal, microwave).", "Measured: static permittivity 23 (perovskite)."], "structure": {"cell": {"a": 5.368, "c": 13.11}, "sites": [["La", "6a", 0, 0, 0.25], ["Al", "6b", 0, 0, 0], ["O", "18e", 0.4704, 0, 0.25]], "relaxed_in": "r²SCAN", "starting_structure": "a measured one from the Crystallography Open Database"}, "ground_state": {"method": "r²SCAN", "program": "dft", "energy_above_hull_meV_per_atom": 0, "magnetic_order": "none"}, "notes_on_the_results": {"notes": ["Of the 22.5 that the ions add to the mean permittivity, 11.2 comes from the vibration at 179 cm⁻¹ (kinetic energy 52% O, 34% La and 14% Al), 6.70 from that at 164 cm⁻¹ (53% O, 34% La and 13% Al) and 2.95 from that at 425 cm⁻¹ (67% Al and 33% O). The polar vibrations' mean frequency, weighted by what each adds and taken over inverse squares, is 190 cm⁻¹.", "The lowest optical vibration's kinetic energy is 98% O, and the highest one's 100% O.", "The structure's symmetry forbids piezoelectricity."]}, "run_times": {"this_property": ["r²SCAN DFPT Γ-point phonons, permittivity and Born charges with their ground state (10 atoms, 108 k-points, 144-point k-mesh for the field's response in a reduced basis): 50 s on 16 vCPUs (AMD EPYC)."]}}